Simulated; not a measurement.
{"formula": "In2CrTeO8", "space_group": "Cmmm", "property": "electronic permittivity and Born charges", "method": {"name": "HSE06 perturbation theory, with the ions held, on the structure from r²SCAN, in its magnetic order and averaged over that order's domains", "program": "dft", "known_error": "In our tests of HSE06 on 15 magnetic insulators, beside four in which it gave no value or didn't finish, the electronic permittivity was typically 6% from the measured one, and no crystal's mean error was much over 10%, except in two compounds of Eu, whose values were 20 and 51% too high."}, "notes": ["The indices and the reflectance, at normal incidence, hold well below the gap and above the vibrations, and the polarisability is by Clausius and Mossotti's relation. A single permittivity is a mean over directions, and the single index and the reflectance follow from the mean electronic permittivity. The principal indices are listed lowest first, and the birefringence is their spread.", "Tensors have x along a and y in the plane of a and b, and a Born tensor is that of the atom at its site's listed position, with a row for each direction of the field. An element's sites are numbered in the structure's order.", "The structure's stability wasn't tested in HSE06.", "The values leave out spin–orbit coupling.", "The remaining notes are on the crystal's structure and ground state.", "r²SCAN can choose the wrong magnetic order, or give one to a crystal that really has none."], "caution": "Some of these results are doubtful; see the notes after them.", "structure": {"cell": {"a": 6.569, "b": 6.861, "c": 6.245}, "sites": [["In", "4k", 0, 0, 0.2448], ["Cr", "2b", 0.5, 0, 0], ["Te", "2c", 0.5, 0, 0.5], ["O", "4g", 0.2216, 0, 0], ["O", "4h", 0.2103, 0, 0.5], ["O", "8n", 0, 0.3207, 0.2566]], "relaxed_in": "r²SCAN", "starting_structure": "a calculated one from the Alexandria database"}, "values": {"electronic_permittivity": 4.75, "refractive_index": 2.18, "principal_refractive_indices": [1.943, 2.222, 2.353], "birefringence": 0.41, "reflectance_below_the_gap": 0.138, "electronic_polarisability_Å3_per_formula_unit": 18.7, "electronic_permittivity_tensor": [[5.54, 0, 0], [0, 3.77, 0], [0, 0, 4.94]], "born_charges_e": [{"site": "In", "mean": 3.99, "tensor": [[4.72, 0, 0], [0, 3.93, 0], [0, 0, 3.34]]}, {"site": "Cr", "mean": 4.88, "tensor": [[6.59, 0, 0], [0, 2.53, 0], [0, 0, 5.52]]}, {"site": "Te", "mean": 5.3, "tensor": [[5.3, 0, 0], [0, 3.7, 0], [0, 0, 6.9]]}, {"site": "O1", "mean": -2.68, "tensor": [[-5.24, 0, 0], [0, -1.17, 0], [0, 0, -1.63]]}, {"site": "O2", "mean": -2.16, "tensor": [[-3.08, 0, 0], [0, -1.25, 0], [0, 0, -2.14]]}, {"site": "O3", "mean": -2.12, "tensor": [[-1.17, 0, 0], [0, -2.31, 0.02], [0, 0.37, -2.89]]}]}, "ground_state": {"method": "r²SCAN", "program": "dft", "energy_above_hull_meV_per_atom": 92, "magnetic_order": "antiferromagnetic"}, "notes_on_the_results": {"notes": ["Where the gap without exact exchange is narrow or closed, as it is here, HSE06's electronic permittivity can be far off.", "The remaining notes are on the crystal's structure and ground state.", "Without a U, the gap in r²SCAN of a compound with moments on an open d shell can be several times too narrow."]}, "run_times": {"this_property": ["HSE06 single point (24 atoms, 36 k-points, spin-polarised): 75 s on 16 vCPUs (Intel Xeon).", "HSE06 DFPT permittivity and Born charges with their ground state (24 atoms, 36 k-points, further k-points of its own for the field's response, spin-polarised): 7.2 min on 32 vCPUs (AMD EPYC).", "Together these used 4.2 vCPU-hours."]}}